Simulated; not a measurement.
{"formula": "GeAsTe2", "space_group": "Pmmm", "property": "electric field gradients and quadrupole couplings", "method": {"name": "r²SCAN+rVV10", "program": "dft", "known_error": "In our tests on 74 crystals, 83 quadrupole couplings of various elements lay typically 10% from the measured ones, and within 25% four times in five, though small ones can be far off."}, "notes": ["Spin–orbit coupling is left out, which can move the gradients at and beside Te. In our tests it moved some heavy elements' by next to nothing, and Bi's in Bi₂Se₃ by over half."], "caution": "Some of these results are doubtful; see the notes after them.", "values": {"sites": null}, "structure": {"cell": {"a": 4.137, "b": 4.186, "c": 5.913}, "sites": [["Ge", "1a", 0, 0, 0], ["As", "1h", 0.5, 0.5, 0.5], ["Te", "1c", 0, 0, 0.5], ["Te", "1f", 0.5, 0.5, 0]], "relaxed_in": "r²SCAN+rVV10", "starting_structure": "a calculated one from the Alexandria database"}, "ground_state": {"method": "r²SCAN+rVV10", "program": "dft", "energy_above_hull_meV_per_atom": 109, "magnetic_order": "none"}, "notes_on_the_results": {"notes": ["The gradients are for atoms at rest. Vzz is the tensor's principal value of largest size, in 10²¹ V/m², and η its asymmetry. C_Q is the size of eQVzz/h, for ⁷⁵As, which has spin 3/2 and Q = +311 mb (Stone, IAEA, INDC(NDS)-0833, 2021). A site's number counts its element's sites in the structure's order. None is given as a value, since a gradient at As didn't settle.", "The gradient at As didn't settle, since its Vzz of about −0.36 changes by 0.43 on a coarser mesh of k-points.", "Vzz at other sites: Ge +0.57, Te1 −14.1, Te2 +13.9.", "At another element's site that isn't called unsure, a coarser mesh of k-points may change the gradient by up to a quarter, or by 0.04 × 10²¹ V/m² where it is small.", "The remaining notes are on the crystal's structure and ground state.", "The crystal's structure is within 0.1 Å of space group P4/mmm.", "The crystal's relaxation began in space group Pmm2 with 4 atoms in the primitive cell, and ended within 0.03 Å of the higher symmetry of space group Pmmm."]}, "run_times": {"this_property": ["r²SCAN+rVV10 single point with electric field gradients, 2 runs (4 atoms): 20 s (3,900 k-points) and 34 s (9,880 k-points) on 16 vCPUs (AMD EPYC)."]}}